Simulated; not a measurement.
{"formula": "Bi4O5Br2", "space_group": "P2_1", "property": "band gap under pressure", "method": {"name": "r²SCAN, from cells of slightly less and more volume with the shape and atoms relaxed, at 0 K", "program": "dft", "known_error": "In our tests of r²SCAN on nine mostly stiff crystals without moments, the gap's dE/d ln V was on average 1.0 eV from the measured one and its dE/dP 7 meV per GPa, though a soft crystal's error per GPa can be many times that."}, "notes": ["The slopes leave out spin–orbit coupling, which can change them.", "The remaining notes are on the crystal's structure and ground state.", "With spin–orbit coupling a gap in r²SCAN is usually too narrow, so it needn't be nearer the real one than the gap without."], "caution": "Some of these results are doubtful; see the notes after them.", "values": {"gap_slope_with_pressure_meV_per_GPa": -25.9, "gap_slope_with_log_volume_eV": 0.9, "least_direct_gap_slope_with_log_volume_eV": 0.0, "hydrostatic_bulk_modulus_GPa": 34.8}, "structure": {"cell": {"a": 10.986, "b": 5.661, "c": 14.647, "beta": 98.23}, "sites": [["Bi", "2a", 0.0659, 0, 0.2185], ["Bi", "2a", 0.0961, 0.0262, 0.9558], ["Bi", "2a", 0.144, 0.9175, 0.6964], ["Bi", "2a", 0.2241, 0.4384, 0.3707], ["Bi", "2a", 0.2341, 0.4694, 0.1156], ["Bi", "2a", 0.288, 0.42, 0.849], ["Bi", "2a", 0.4074, 0.9293, 0.2937], ["Bi", "2a", 0.4226, 0.9269, 0.5428], ["O", "2a", 0.0423, 0.3701, 0.2907], ["O", "2a", 0.0772, 0.7065, 0.0898], ["O", "2a", 0.0805, 0.205, 0.0955], ["O", "2a", 0.1517, 0.1658, 0.804], ["O", "2a", 0.1526, 0.668, 0.8041], ["O", "2a", 0.1946, 0.3809, 0.964], ["O", "2a", 0.2481, 0.6905, 0.2635], ["O", "2a", 0.252, 0.1778, 0.2601], ["O", "2a", 0.4238, 0.686, 0.4204], ["O", "2a", 0.4219, 0.1674, 0.4198], ["Br", "2a", 0.1143, 0.9008, 0.4449], ["Br", "2a", 0.2835, 0.4218, 0.6188], ["Br", "2a", 0.3732, 0.9064, 0.0552], ["Br", "2a", 0.4484, 0.9228, 0.7741]], "relaxed_in": "r²SCAN", "starting_structure": "a measured one from the Crystallography Open Database"}, "ground_state": {"method": "r²SCAN", "program": "dft", "energy_above_hull_meV_per_atom": 0, "band_gap_eV": 3.12, "band_gap_with_spin_orbit_eV": 2.73, "magnetic_order": "none"}, "notes_on_the_results": {"notes": ["With 2% less and more volume (steps of 0.02 in ln V), and the shape and atoms relaxed, the pressure changes by +0.74 and −0.65 GPa, which is a bulk modulus of 34.8 GPa. Each 1% of volume changes a by 0.47%, b by 0.25% and c by 0.33%, and the angles too.", "The r²SCAN gap changes by −19 meV when squeezed and by +17 meV when stretched, so dE/d ln V is 0.90 eV and dE/dP is −25.9 meV per GPa.", "The least direct gap changes by −2 meV when squeezed and by −2 meV when stretched, so its dE/d ln V is 0.00 eV and its dE/dP is 0.0 meV per GPa. The two sides differ, so that slope is rough.", "A slope of under 1 eV in the volume is within the method's error, so even its sign is unsure.", "The remaining notes are on the crystal's structure and ground state.", "The ground state's band edges weren't searched for again with spin–orbit coupling, so its gap with that may be too wide.", "Without spin–orbit coupling, a wide gap in r²SCAN of an oxide of Bi is typically within about 10% of the measured edge of absorption."]}, "run_times": {"this_property": ["r²SCAN relaxation in a fixed cell, 7 runs (44 atoms, 48 k-points): from 33 s (1 step) to 5.2 min (6 steps) on 16 vCPUs, summing to 21 min.", "r²SCAN single point with band energies, 3 runs (44 atoms, 12 k-points, bands at 43 k-points): 62 to 87 s each on 16 vCPUs (Intel Xeon), summing to 3.8 min.", "Together these used 6.7 vCPU-hours."]}}